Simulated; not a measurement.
{"formula": "HfVCr4", "space_group": "F-43m", "property": "optical response and colour of a metal", "method": {"name": "r²SCAN", "program": "dft", "known_error": "In our tests on 21 metals, its reflectance near 633 nm missed the measured one by 4 percentage points in the median, but by 19 to 28 in copper, TiN and AuAl₂, and in an earlier test by 38 in VN."}, "notes": ["The spectrum is that of independent particles, without local fields or spin–orbit coupling. The free electrons' damping isn't calculated, but taken as 0.1 eV. The transitions between bands are smeared by 0.1 eV, and their lifetimes, which would smooth peaks and dips, are left out.", "A reflectance is a flat surface's at normal incidence, and the colour is that of its mirror reflection in daylight. They and ε are means over polarisations. The film is free-standing and has that mean ε, and the sunlight is AM1.5G. The sphere is far smaller than the wavelength, and a value for a range is a mean over photon energy.", "The lowest plasmon is taken as the first energy at which ε₁ rises through zero with an ε₂ under 2, or under 5 if that zero is sharp. The strongest peak of energy loss can lie far higher. Over 8 eV ε₁ often grazes zero, so the plasmon can be many eV wide, and another zero could have counted. Its energy hasn't been tested against measurement.", "The remaining notes are on the crystal's structure and ground state.", "r²SCAN puts the magnetic metals Cr, Fe and Co too low in energy beside many of their compounds, so one that has been made can seem unstable, most of all where that element is among its competing phases."], "structure": {"cell": {"a": 6.868}, "sites": [["Hf", "4a", 0, 0, 0], ["V", "4c", 0.25, 0.25, 0.25], ["Cr", "16e", 0.6246, 0.6246, 0.6246]], "relaxed_in": "r²SCAN", "starting_structure": "a calculated one from the Alexandria database"}, "values": {"unscreened_plasma_energy_of_free_electrons_eV": 4.42, "lowest_plasmon_eV": 10.35, "interband_onset_eV": null, "reflectance_percent": {"450 nm": 64, "550 nm": 67, "633 nm": 68, "650 nm": 68}, "permittivity_at_633_nm": {"ε1": -0.72, "ε2": 54}, "interband_ε2": {"0.5 eV": 20, "0.75 eV": 24, "1 eV": 34, "1.25 eV": 40, "1.5 eV": 49, "2 eV": 52, "3 eV": 25, "5 eV": 7.7}, "plasmonic_quality_−ε1/ε2_at_633_nm": 0.01, "colour_CIELAB": {"L*": 86, "a*": 0, "b*": 2, "C*": 2}, "sunlight_absorbed_by_an_opaque_piece_percent": 36, "daylight_through_a_10_nm_film_percent": 9, "absorption_of_a_small_sphere_in_water_um2_per_um3": {"400 to 700 nm": 7.7, "700 to 1350 nm": 2.1}, "mean_interband_ε2_from_800_to_2500_nm": 34}, "ground_state": {"method": "r²SCAN", "program": "dft", "energy_above_hull_meV_per_atom": 171, "magnetic_order": "none"}, "notes_on_the_results": {"notes": ["The mean ε₁ first rises through zero at 0.59 eV, but with an ε₂ of 32 that is too damped to count as a plasmon. The lowest zero that is sharp, or has little loss, is the plasmon at 10.35 eV.", "Up to 8 eV, the mean ε₂ of the transitions between bands has local peaks of 57 at 1.8 eV and 9.2 at 6.4 eV. It is already over 1 at 0.3 eV, the lowest energy that is looked at, so no onset is given. A clear window, in which it stays under 1 just above the plasmon, is looked for only where the plasmon lies under 5 eV.", "The absorption of a small sphere of it in water has no strong, clear peak between 0.5 and 5 eV, but rises to 62 μm² per μm³ by 5 eV. The sphere's plasmon needs ε₁ near −3.5 and a small ε₂."]}, "run_times": {"this_property": ["r²SCAN single point with independent-particle optics (6 atoms, 9×9×9 k-mesh, 105 bands, k·p interpolation between the k-points): 47 s on 4 vCPUs (Intel Xeon)."]}}